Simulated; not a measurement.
{"material": "amorphous SiO₂/largely crystalline HfO₂ with an oxide layer of 75% V and 25% Sr", "family": "dipole layers between amorphous silica and largely crystalline hafnia", "design": {"dopant": "V", "codopant": "Sr", "share": 25}, "added_cations_1e14_per_cm2": {"Sr": 1.81, "V": 5.44}, "method": "Learned potentials made this structure. NEP89 quenched the two films, and PET-MAD relaxed them, and then, with every mass set to 25 u, melted the middle of the stack at 5000 K, held it at 3200 K for 4.5 ps, cooled it to 1400 K in 9 ps and then to 100 K, and relaxed it. r²SCAN at 500 eV (PAW, Γ point, dipole correction) then relaxed it for up to 12 steps, towards 0.12 eV/Å. Atoms tagged 0 stayed where the potentials put them, and those tagged 2 moved as one body. The undoped stacks' and crystalline oxides' values were calculated beforehand in the DFT code, with the same PAW files. A threshold shift is the vacuum step of a blank, which is the same stack with a layer of HfO₂, less this stack's.", "check_against_measurements": "This method missed its check: for six elements, differences between mean shifts were 0.32 V off, where 0.25 was allowed and predicting no change gives 0.44. That supports a large change's direction, and not its size. The other quantities are unchecked. Measured with Sr alone, in other stacks: the most negative of five caps of unknown dose (Kirsch et al., Applied Physics Letters, 2008), whose shifts were 0.25 to 0.6 V in size (Sivasubramani et al., VLSI Symposium 2007). No measured shift was compared for V.", "limits": "There is no silicon channel, gate metal or fixed charge, and the layer was put at the interface by hand. The potentials have no explicit long-range electrostatics. PET-MAD's energies favour large dipoles more than r²SCAN's do, so it probably exaggerates differences between layers. The slab's free faces can set its gap. The melt's height is fixed by an assumed volume for each oxide, which the added thickness mostly repeats.", "note": "This is one small glass. Its step scatters from glass to glass by 0.6 to 1.2 V, depending on the layer, so only the mean of many is a prediction. A state's shares are as the DFT code divides it among the atoms, and another division would give other shares.", "zero_of_the_shifts": "The blank only adds HfO₂ to HfO₂, which should shift nothing, yet its vacuum step lies 0.26 ± 0.05 V from that of the stack with no layer, for an unknown cause. So the zero of these shifts is unsure by about that much, and those from the blank were mostly more negative than the measured ones.", "threshold_shift_of_all_cells_V": {"mean": -0.378, "standard_error": 0.071, "cells": 126, "mean_from_the_stack_with_no_layer": -0.111}, "r2SCAN": {"vacuum_step_hafnia_less_silica_eV": -0.884, "slab_gap_eV": 2.02, "highest_filled_state_shares": {"O": 0.94, "Si": 0.0, "Hf": 0.04, "V": 0.01, "Sr": 0.01}, "lowest_empty_state_shares": {"O": 0.24, "Si": 0.02, "Hf": 0.0, "V": 0.73, "Sr": 0.0}, "threshold_shift_V": -0.97, "largest_force_left_eV_per_angstrom": 0.073, "dopants": {"Sr": {"effective_coordination_number": 6.38, "oxygen_bond_angstrom": 2.602, "share_of_its_oxygens_on_Si": 0.31, "share_of_its_oxygens_on_Hf": 0.62}, "V": {"effective_coordination_number": 3.97, "oxygen_bond_angstrom": 1.735, "share_of_its_oxygens_on_Si": 0.28, "share_of_its_oxygens_on_Hf": 0.56}}, "Si_O_Si_bridges": 43, "oxygens_on_one_Si": 10, "O_O_bonds": 0}, "structure_from_the_learned_potentials": {"cell_angstrom": [10.5, 10.5, 30.0], "elements": "O O O O O O O O O O Si O O Si O Si O Si Si Si O O Si O Si Si O O O O O O O O O Si Si Si Si O O O O Si Si Si Si O O O O O O Si O Si Si Si O Si Si O O O Si O O O O O O O Hf O O Hf O O O Hf Hf O Hf O Hf Hf Hf Hf O Hf O O Hf O O O Hf Hf Hf O O O O O O O O O O O O Hf Hf O Hf Hf O O O Hf O O Hf O O O O O Hf O O O O O O Hf O O Hf O O O O Hf O O O O O V V O O O O Sr O Sr V O O V O O V O V O O", "tags": "0000001010011001100101110011100000010111111100110101001010111010101111111112112222111122112121221122222111122212112212111111212121221221221122221111111111111111111111111", "positions_angstrom": [[5.554, 1.892, 6.377], [6.562, 4.452, 5.869], [10.26, 9.547, 7.815], [0.335, 1.472, 8.933], [4.855, 10.169, 7.742], [3.696, 0.195, 5.401], [10.044, 6.338, 10.477], [0.95, 10.071, 5.488], [1.635, 9.735, 12.786], [6.982, 8.707, 7.843], [5.445, 3.518, 6.672], [3.563, 0.431, 14.185], [4.38, 0.657, 11.465], [2.313, 3.588, 6.305], [0.058, 5.784, 8.08], [3.504, 7.344, 9.796], [2.589, 5.252, 12.561], [0.138, 5.9, 6.466], [1.889, 1.726, 8.537], [5.16, 10.483, 14.097], [4.656, 7.613, 8.647], [1.931, 7.203, 9.336], [2.132, 0.641, 13.484], [6.796, 1.656, 11.041], [2.177, 0.62, 5.861], [10.296, 10.442, 9.143], [8.965, 2.314, 11.587], [9.632, 1.215, 18.641], [7.963, 3.415, 9.395], [8.821, 9.131, 5.784], [3.919, 3.954, 6.214], [5.776, 3.847, 8.261], [0.394, 7.495, 6.116], [2.238, 0.575, 7.47], [6.264, 9.827, 5.601], [4.794, 9.596, 11.362], [7.304, 8.705, 6.229], [3.362, 1.862, 11.2], [0.797, 6.003, 9.499], [10.263, 5.406, 12.965], [8.721, 0.597, 9.458], [6.495, 5.419, 10.443], [3.614, 8.542, 10.909], [2.95, 4.782, 11.074], [7.601, 5.665, 6.312], [6.919, 4.729, 9.065], [9.79, 0.939, 14.246], [5.266, 9.322, 12.898], [7.612, 5.646, 7.934], [3.892, 5.904, 10.39], [9.173, 5.46, 5.865], [9.623, 10.395, 12.999], [2.057, 3.175, 7.853], [10.387, 9.056, 6.272], [0.239, 9.72, 10.524], [5.102, 0.3, 6.258], [6.657, 5.476, 12.078], [5.566, 8.991, 8.607], [1.593, 4.729, 10.152], [0.161, 9.464, 12.149], [8.198, 1.982, 10.165], [7.103, 7.134, 5.774], [10.112, 9.187, 19.164], [1.957, 2.213, 5.439], [9.587, 6.528, 12.014], [1.336, 4.87, 5.955], [5.865, 9.429, 10.145], [7.989, 6.396, 12.26], [3.828, 3.407, 11.115], [10.153, 7.973, 12.447], [2.84, 1.476, 9.751], [9.397, 0.543, 15.792], [5.083, 2.852, 19.294], [1.744, 6.104, 15.016], [8.118, 7.089, 20.932], [1.456, 7.252, 23.067], [6.709, 4.14, 19.128], [1.794, 4.489, 20.495], [8.455, 5.886, 24.542], [10.206, 4.587, 24.171], [4.958, 2.003, 23.07], [4.958, 5.883, 24.539], [1.787, 3.16, 18.927], [8.38, 9.64, 20.693], [3.709, 5.794, 14.082], [10.39, 5.362, 20.5], [6.704, 9.836, 24.169], [6.708, 4.59, 24.169], [8.5, 4.543, 20.778], [6.706, 0.292, 20.541], [6.704, 8.363, 22.777], [10.309, 3.755, 19.234], [1.455, 2.001, 23.071], [1.54, 6.992, 20.868], [1.454, 8.692, 24.592], [8.454, 0.634, 24.546], [4.978, 4.524, 16.643], [10.249, 0.337, 20.485], [10.204, 9.837, 24.17], [3.206, 3.112, 22.785], [10.206, 3.113, 22.783], [8.452, 8.692, 24.589], [4.959, 3.443, 24.596], [3.759, 4.345, 18.539], [0.906, 1.141, 14.427], [5.058, 6.909, 20.834], [4.903, 4.359, 20.815], [4.952, 0.634, 24.541], [10.206, 8.363, 22.779], [3.206, 8.364, 22.779], [6.95, 3.915, 12.586], [8.455, 7.251, 23.064], [3.402, 5.728, 20.374], [1.255, 1.784, 20.654], [4.955, 7.251, 23.065], [3.207, 4.587, 24.172], [3.302, 1.768, 19.078], [1.456, 5.882, 24.54], [0.382, 3.739, 14.926], [6.616, 5.527, 20.595], [1.105, 2.287, 17.196], [3.951, 6.455, 16.186], [1.476, 8.296, 19.194], [7.464, 8.238, 18.521], [8.456, 3.444, 24.596], [8.547, 1.74, 20.969], [10.203, 5.834, 22.584], [5.623, 10.016, 15.555], [8.456, 2.0, 23.071], [5.036, 1.64, 20.986], [1.455, 3.441, 24.599], [3.198, 0.585, 22.585], [1.485, 4.934, 17.481], [3.206, 5.836, 22.585], [10.201, 0.585, 22.586], [3.302, 0.202, 20.349], [4.955, 8.691, 24.593], [6.703, 0.585, 22.585], [8.436, 3.012, 19.337], [5.146, 9.735, 20.112], [1.452, 0.632, 24.544], [6.707, 5.835, 22.582], [6.708, 3.114, 22.782], [3.204, 9.838, 24.17], [9.193, 5.747, 15.541], [9.917, 6.762, 19.186], [1.141, 7.6, 17.152], [1.482, 9.727, 20.744], [5.227, 2.704, 17.222], [8.699, 8.132, 19.589], [7.407, 2.254, 12.606], [6.155, 1.266, 13.626], [4.08, 4.151, 14.922], [6.821, 1.537, 18.969], [2.221, 1.783, 12.332], [5.005, 8.566, 17.685], [5.406, 5.999, 12.947], [7.025, 1.523, 16.141], [0.087, 0.939, 17.158], [6.759, 4.066, 15.345], [2.986, 6.82, 18.648], [2.194, 6.337, 16.984], [1.043, 10.189, 17.376], [8.446, 3.544, 17.243], [0.182, 5.265, 14.663], [8.627, 2.056, 13.993], [7.862, 4.852, 16.326], [6.663, 5.784, 17.133], [3.042, 9.436, 18.803]]}, "structure_after_r2SCAN": {"cell_angstrom": [10.5, 10.5, 30.0], "elements": "O O O O O O O O O O Si O O Si O Si O Si Si Si O O Si O Si Si O O O O O O O O O Si Si Si Si O O O O Si Si Si Si O O O O O O Si O Si Si Si O Si Si O O O Si O O O O O O O Hf O O Hf O O O Hf Hf O Hf O Hf Hf Hf Hf O Hf O O Hf O O O Hf Hf Hf O O O O O O O O O O O O Hf Hf O Hf Hf O O O Hf O O Hf O O O O O Hf O O O O O O Hf O O Hf O O O O Hf O O O O O V V O O O O Sr O Sr V O O V O O V O V O O", "tags": "0000001010011001100101110011100000010111111100110101001010111010101111111112112222111122112121221122222111122212112212111111212121221221221122221111111111111111111111111", "positions_angstrom": [[5.554, 1.892, 6.377], [6.562, 4.452, 5.869], [10.26, 9.547, 7.815], [0.335, 1.472, 8.933], [4.855, 10.169, 7.742], [3.696, 0.195, 5.401], [10.132, 6.428, 10.46], [0.95, 10.071, 5.488], [1.816, 9.853, 12.701], [6.982, 8.707, 7.843], [5.445, 3.518, 6.672], [3.776, 0.445, 14.17], [4.488, 0.685, 11.396], [2.313, 3.588, 6.305], [0.058, 5.784, 8.08], [3.531, 7.374, 9.812], [2.753, 5.087, 12.564], [0.138, 5.9, 6.466], [1.889, 1.726, 8.537], [5.372, 10.505, 14.068], [4.656, 7.613, 8.647], [1.975, 7.231, 9.31], [2.357, 0.707, 13.464], [6.895, 1.691, 11.062], [2.177, 0.62, 5.861], [10.296, 10.442, 9.143], [9.09, 2.309, 11.513], [10.316, 1.258, 18.484], [7.976, 3.414, 9.364], [8.821, 9.131, 5.784], [3.919, 3.954, 6.214], [5.776, 3.847, 8.261], [0.394, 7.495, 6.116], [2.238, 0.575, 7.47], [6.264, 9.827, 5.601], [4.879, 9.62, 11.342], [7.304, 8.705, 6.229], [3.469, 1.887, 11.134], [0.847, 6.032, 9.475], [10.482, 5.449, 12.901], [8.726, 0.581, 9.431], [6.586, 5.463, 10.437], [3.672, 8.58, 10.914], [3.025, 4.764, 11.026], [7.601, 5.665, 6.312], [6.919, 4.729, 9.065], [10.014, 0.998, 14.219], [5.428, 9.37, 12.85], [7.612, 5.646, 7.934], [3.934, 5.951, 10.421], [9.173, 5.46, 5.865], [9.816, 10.448, 12.994], [2.057, 3.175, 7.853], [10.387, 9.056, 6.272], [0.29, 9.726, 10.505], [5.102, 0.3, 6.258], [6.843, 5.519, 12.053], [5.566, 8.991, 8.607], [1.646, 4.763, 10.132], [0.328, 9.511, 12.131], [8.252, 1.989, 10.132], [7.103, 7.134, 5.774], [10.757, 9.242, 18.981], [1.957, 2.213, 5.439], [9.757, 6.589, 12.016], [1.336, 4.87, 5.955], [5.932, 9.421, 10.124], [8.163, 6.445, 12.255], [3.931, 3.413, 10.897], [10.359, 8.015, 12.48], [2.786, 1.416, 9.78], [9.695, 0.62, 15.77], [5.699, 2.866, 19.187], [2.072, 6.134, 14.953], [8.771, 7.093, 20.775], [2.116, 7.236, 22.927], [7.344, 4.11, 19.034], [2.421, 4.472, 20.375], [9.116, 5.87, 24.403], [10.866, 4.571, 24.032], [5.618, 1.987, 22.93], [5.618, 5.867, 24.399], [2.394, 3.16, 18.788], [9.01, 9.639, 20.535], [3.955, 5.701, 14.006], [11.028, 5.352, 20.374], [7.364, 9.82, 24.029], [7.369, 4.574, 24.03], [9.145, 4.542, 20.645], [7.316, 0.286, 20.388], [7.365, 8.347, 22.637], [10.928, 3.762, 19.097], [2.115, 1.985, 22.931], [2.215, 6.97, 20.764], [2.115, 8.676, 24.452], [9.114, 0.618, 24.406], [5.414, 4.524, 16.51], [10.88, 0.349, 20.333], [10.864, 9.821, 24.03], [3.867, 3.096, 22.646], [10.866, 3.097, 22.644], [9.113, 8.676, 24.449], [5.62, 3.427, 24.456], [4.334, 4.37, 18.446], [1.137, 1.195, 14.43], [5.7, 6.905, 20.67], [5.536, 4.362, 20.694], [5.613, 0.618, 24.402], [10.866, 8.347, 22.64], [3.866, 8.348, 22.64], [7.135, 3.963, 12.552], [9.116, 7.235, 22.925], [4.026, 5.719, 20.242], [1.907, 1.761, 20.515], [5.615, 7.235, 22.925], [3.867, 4.571, 24.032], [3.927, 1.79, 18.965], [2.117, 5.866, 24.4], [0.65, 3.79, 14.863], [7.26, 5.531, 20.458], [1.751, 2.358, 17.022], [4.384, 6.444, 16.006], [2.068, 8.284, 19.134], [8.135, 8.216, 18.356], [9.117, 3.428, 24.456], [9.181, 1.727, 20.817], [10.863, 5.818, 22.444], [5.907, 10.02, 15.487], [9.116, 1.984, 22.932], [5.69, 1.628, 20.85], [2.115, 3.425, 24.46], [3.858, 0.569, 22.445], [2.029, 4.996, 17.437], [3.866, 5.82, 22.446], [10.862, 0.569, 22.447], [3.89, 0.213, 20.21], [5.616, 8.675, 24.453], [7.363, 0.569, 22.446], [9.072, 3.009, 19.199], [5.75, 9.742, 19.93], [2.113, 0.616, 24.404], [7.368, 5.819, 22.442], [7.369, 3.098, 22.643], [3.864, 9.822, 24.03], [9.583, 5.873, 15.502], [10.622, 6.816, 19.103], [1.695, 7.686, 17.08], [2.093, 9.706, 20.666], [5.742, 2.738, 17.124], [9.346, 8.16, 19.446], [7.576, 2.292, 12.6], [6.349, 1.304, 13.597], [4.449, 4.083, 14.838], [7.437, 1.52, 18.806], [2.449, 1.904, 12.378], [5.535, 8.519, 17.612], [5.598, 6.067, 12.895], [7.397, 1.475, 16.088], [0.663, 1.05, 16.911], [7.189, 4.145, 15.248], [3.595, 6.852, 18.507], [2.7, 6.394, 16.887], [1.581, 10.275, 16.99], [8.96, 3.594, 17.1], [0.506, 5.325, 14.577], [8.854, 2.114, 13.938], [8.286, 4.904, 16.263], [7.069, 5.791, 17.116], [3.564, 9.495, 18.649]]}, "run_times": ["melt and quench of 2 cells with the learned potential PET-MAD, 64 runs (169 atoms): 2,301 to 7,429 s each on 4 vCPUs (AMD EPYC, Intel Xeon).", "r²SCAN relaxation, 128 runs (169 atoms): 111 to 795 s each on 16 vCPUs (AMD EPYC, Intel Xeon).", "HSE06 single point, 4 runs (169 atoms): 723 to 1,147 s each on 16 vCPUs (AMD EPYC, Intel Xeon)."]}